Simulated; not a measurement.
{"formula": "MgZn3Se4", "space_group": "P-43m", "property": "large polarons", "method": {"name": "r²SCAN, by Fröhlich's model and Feynman's solution of it, from the band masses, the Born charges and the vibrations at Γ", "program": "dft", "known_error": "In our tests on six simple semiconductors and halides, the electrons' coupling lay within 20% of the value that follows from measurements in five (listed by Devreese, arXiv:cond-mat/0004497) and was half of it in CuCl (whose measured phonon we took from memory), and holes, edges of d or f bands and compounds of Pb, Bi or Po weren't tested."}, "notes": ["Spin–orbit coupling is left out. Where the edge is made of the p, d or f levels of Se, it can change a mass severalfold, and the other values change with the mass.", "Masses are in electron masses, at the polar phonons' energy from each band edge, and α is the Fröhlich coupling. The model leaves out short-range forces, which can trap a carrier whatever its α.", "The remaining notes are on the crystal's structure and ground state.", "The gap in r²SCAN is typically 20 to 30% too narrow, by our tests."], "structure": {"cell": {"a": 5.738}, "sites": [["Mg", "1a", 0, 0, 0], ["Zn", "3c", 0, 0.5, 0.5], ["Se", "4e", 0.2562, 0.2562, 0.2562]], "relaxed_in": "r²SCAN", "starting_structure": "an ordered model of a disordered alloy, made by putting other elements into a structure from the Materials Project or the Crystallography Open Database and relaxing it with the learned potential PET-OMat"}, "values": {"electron_frohlich_coupling": 0.467, "electron_polaron_binding_meV": 15, "electron_polaron_mass_m_e": 0.16, "hole_frohlich_coupling": 1.07, "hole_polaron_binding_meV": 35, "hole_polaron_mass_m_e": 1.0, "mean_longitudinal_polar_phonon_meV": 32}, "ground_state": {"method": "r²SCAN", "program": "dft", "energy_above_hull_meV_per_atom": 14, "magnetic_order": "none"}, "notes_on_the_results": {"notes": ["ε∞ is 5.78 and ε₀ is 8.77, and 1/ε∞ − 1/ε₀, as a mean over directions, is 0.0590. The longitudinal polar modes that screen most lie between 29 and 40 meV.", "Electrons, at Γ: the conductivity mass is 0.15, and α uses ⟨√m⟩² = 0.15. Summed over the polar modes, α is 0.47, and with a mean phonon of 32 meV the length √(ħ/2mω) is 28.2 Å. The polaron is bound by 15.2 meV, and its mass is 0.16.", "Holes, at Γ: the conductivity mass is 0.83, and α uses ⟨√m⟩² = 0.78, over 3 bands. Summed over the polar modes, α is 1.07, and with a mean phonon of 32 meV the length √(ħ/2mω) is 12.3 Å. The polaron is bound by 35.2 meV, and its mass is 1.0. By direction and band, the masses run from about 0.13 to 3.3 or more, so one mass stands for them only roughly."]}, "run_times": {"this_property": ["r²SCAN DFPT Γ-point phonons, permittivity and Born charges with their ground state (8 atoms, 5×5×5 k-mesh, 5×5×5 k-mesh for the density and further k-points of its own for the field's response): 76 s on 4 vCPUs (Intel Xeon 6975P-C).", "r²SCAN single point with band energies (8 atoms, 54 k-points, bands at 49 k-points): 13 s on 4 vCPUs (AMD EPYC).", "Together these used 5.9 vCPU-minutes."]}}